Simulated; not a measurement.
{"kind": "the pinning of a ferroelectric domain wall by a point defect", "material": "PbTiO₃", "phase": "the tetragonal perovskite (P4mm), whose non-polar parent is cubic", "condition": "a bulk crystal with a and b held at SrTiO₃'s measured lattice constant (doi:10.1007/s002690000103) and c relaxed, as in an epitaxial film", "wall": "180° wall on (100)", "defect": "Nb in place of Ti, with a charge of +1", "site": "at (0.5, 0.5, 0.5) of the non-polar parent's cell", "method": "Plane-wave PAW DFT at 0 K, with no applied field and no zero-point energy, in our DFT code, whose builds are named with the runs below. The main method is r²SCAN+rVV10, on whose forces the structures were relaxed. The periodic cell has 180 sites and two walls, and is 35 Å long. Its vectors are held at the clean cell's, midway through a step. The defect repeats every 7.8 Å along the wall, one to 65 Å², and every energy is for that area. A uniform background balances its charge, with no correction. Its images make a charged sheet, whose field can attract a wall that is more polarisable than a domain. One wall was put at 4 places, 3.9 Å apart. At each, the defect began on its own site, wherever the switching had carried that, and its diffusion wasn't searched. Deep in a domain the defect lies 9.8 Å or more from either wall. Each time DFT relaxed it, the learned potential PET-MAD then relaxed 11 shaken copies, and DFT tried the lowest other forms that it found, and those from the wall's other places, if any. A wall's stated distance leaves out any slide or lean of under a fifth of a step. At its lowest place, the host's moves and any empty site count from a clean cell whose wall lies only about there, which can shift them by 0.1 Å or more. A climbing elastic band joins each place to the next. It began on the clean wall's path, and on another too where PET-MAD found a lower one from other orders of the moving rows. The wall was held flat, so that all the rows of atoms in one plane reverse together, and PET-MAD proposed the band's steps. A wall that moves row by row meets lower barriers. The values in r²SCAN, PBEsol, LDA and HSE06 are single points on the main method's structures, which tend to agree better than separate relaxations would. In one test such points' barriers in the LDA and HSE06 changed by 15 mJ/m² with the cell's length, or about a fifth of a typical 180° wall's. Our DFT code's energies are on a shifted 3×3×1 k-mesh, where the relaxations and the images of the bands had 2×2×1, at a cutoff of 540 eV (510 in HSE06). Its search for lower electronic states was on for each of those points, which were closed shells, without spin.", "numerical_checks": "For 55 cases in AlN, GaN and ZnO, a cell of 1.5 or 2 times the area, with longer columns, changed 54 bindings by 0.012 eV on average (7% of their mean size, and 0.15 eV at most, though some under 0.04 eV rose by half or more), and one by 0.22 eV, or 46% (GaN's N vacancy with a charge of +3, which took another form in the wider cell). But the barrier through the defect, less the clean wall's, fell in 46 of the 47 that have one, on average by about 100% of its mean size, and in nine enough to change its sign. For three defects in PbTiO₃, at 2.25 times the area, those two changes were 27% and 87%. For six at HfO₂'s Pbca wall, at twice the area, they were 7% and 104%, and for a charged vacancy the second changed sign. At another of HfO₂'s (010) walls three bindings fell by 8 to 38%, most for a charged vacancy that had held the wall partway through a step. So barriers, and such bindings, hold only for the cell that is named. Other walls of fluorites, and the niobates, hadn't been compared so. In 16 cases VASP's bindings on the same structures differed by 4% on average. Three times as many shaken copies changed none of 15 defects in AlN, HfO₂ and PbTiO₃ by over 1 meV, but shakes can miss a lower form altogether. Only fluorites can have had such starts, and the method says if they did. ", "series": ["The 180° wall on (100), in PbTiO₃, a bulk crystal with a and b held at SrTiO₃'s measured lattice constant (doi:10.1007/s002690000103) and c relaxed, as in an epitaxial film, with Nb in place of Ti, with a charge of +1, at (0.5, 0.5, 0.5) of the non-polar parent's cell, changing the cell's width", "The 180° wall on (100), in PbTiO₃, a bulk crystal with a and b held at SrTiO₃'s measured lattice constant (doi:10.1007/s002690000103) and c relaxed, as in an epitaxial film, with a defect at (0.5, 0.5, 0.5) of the non-polar parent's cell, in a supercell of 180 sites, changing the defect"], "lab_check": "No measured barrier or binding energy was found, nor any directly measured wall energy, so those are unchecked. The check on walls' widths was missed. In the main method PbTiO₃'s 90° wall has a width 2ξ of 3.5 Å, against 10 to 15 Å imaged at room temperature (65 to 77% less), and its energy of 70 mJ/m² is 40% above an estimate from those images (both as quoted in arXiv:cond-mat/0109257). Its 180° wall on SrTiO₃'s lattice goes from −90% to +90% in 1.4 cells, against 2 to 3 (arXiv:2209.01912). BaTiO₃'s 90° wall couldn't be compared, since its unstrained tetragonal phase is unstable at 0 K. PbTiO₃'s c/a is 1.086 in the main method and 1.167 in plain r²SCAN, against 1.064 at room temperature (2 and 10% more; doi:10.1107/S2052520616005114). Fe paired with an oxygen vacancy pins walls more than Nb does, as the hardening of PZT suggests (PMC5458888).", "frame": "The wall lies in the xy plane, with the domain A above it and B below, and a step moves it upwards, so that B grows. From the non-polar parent, A's cations are shifted against its anions towards +x, and B's towards −x, and at a 90° wall both towards +z as well. A row is a line of atoms along x.", "meanings": "The binding energy is how far the lowest of the wall's places lies below the defect deep in the domain that it prefers. It's about zero or negative for a defect that repels the wall. The highest climb is the largest rise from any place to a later one as the wall passes, where steps beyond those calculated are taken to have the clean barrier.", "binding_energy_eV": {"r²SCAN+rVV10": 0.028, "r²SCAN": 0.028, "PBEsol": 0.026, "LDA": 0.027, "HSE06": 0.032}, "energy_deep_in_B_less_that_deep_in_A_eV": {"r²SCAN+rVV10": 0.0, "r²SCAN": 0.001, "PBEsol": 0.0, "LDA": 0.002, "HSE06": 0.001}, "clean_wall's_barrier_eV": {"r²SCAN+rVV10": 0.335, "r²SCAN": 0.349, "PBEsol": 0.336, "LDA": 0.379, "HSE06": 0.417}, "barrier_of_the_step_through_the_defect_upwards_and_downwards_eV": {"r²SCAN+rVV10": [0.333, 0.333], "r²SCAN": [0.347, 0.347], "PBEsol": [0.328, 0.327], "LDA": [0.366, 0.364], "HSE06": [0.426, 0.425]}, "highest_climb_to_pass_the_defect_upwards_and_downwards_eV": {"r²SCAN+rVV10": [0.363, 0.363], "r²SCAN": [0.377, 0.376], "PBEsol": [0.363, 0.362], "LDA": [0.407, 0.406], "HSE06": [0.451, 0.449]}, "agreement": "The methods agree on the sign of the defect's binding energy to the wall, and span 19% of the largest value. Every method puts the barrier of the step through the defect, as the mean of its two directions, less the clean wall's within 0.02 of zero. The methods agree on the sign of the highest climb to pass the defect, in the harder direction, less the clean wall's barrier, and span 18% of the largest value.", "as_the_wall_passes": {"states": ["defect deep in A", "wall 5.9 Å below the defect", "top of band 1", "wall 2.0 Å below the defect", "top of band 2", "wall 2.0 Å above the defect", "top of band 3", "wall 5.9 Å above the defect", "defect deep in B"], "energies_eV": {"r²SCAN+rVV10": [0.0, -0.01, 0.298, -0.028, 0.305, -0.028, 0.299, -0.009, 0.0], "r²SCAN": [0.0, -0.01, 0.312, -0.028, 0.319, -0.028, 0.312, -0.009, 0.001], "PBEsol": [0.0, -0.009, 0.299, -0.026, 0.301, -0.026, 0.3, -0.008, 0.0], "LDA": [0.0, -0.008, 0.335, -0.027, 0.339, -0.025, 0.336, -0.006, 0.002], "HSE06": [0.0, -0.011, 0.377, -0.032, 0.394, -0.031, 0.378, -0.009, 0.001]}}, "in_r²SCAN+rVV10": {"clean_wall_energy_mJ_per_m2": 177, "single_domain": {"lattice_Å": {"a": 3.905, "c": 4.133}, "tensile_stress_GPa": {"a": 1.4, "c": 0.0}, "change_of_polarisation_as_the_wall_passes_by_Berry_phases_µC_per_cm2": 180.6}, "deep_in_A": {"Nb in place of Ti": {"distances_to_the_nearest_counter_ions_Å": [1.84, 1.98, 1.98, 1.98, 1.98, 2.28], "Bader_charge": 2.83}, "furthest_move_of_a_host_atom": "Pb, by 0.13 Å"}, "deep_in_B": {"Nb in place of Ti": {"distances_to_the_nearest_counter_ions_Å": [1.84, 1.98, 1.98, 1.98, 1.98, 2.29], "Bader_charge": 2.83}, "furthest_move_of_a_host_atom": "Pb, by 0.12 Å"}, "at_the_lowest_of_the_wall's_places": {"Nb in place of Ti": {"distances_to_the_nearest_counter_ions_Å": [1.87, 1.94, 1.95, 2.01, 2.01, 2.26], "Bader_charge": 2.84}, "furthest_move_of_a_host_atom": "Pb, by 0.20 Å"}}, "from_the_last_filled_level_to_the_first_empty_one_on_the_k-mesh_deep_in_A_deep_in_B_and_at_the_lowest_place_eV": {"r²SCAN+rVV10": [2.44, 2.44, 2.4], "HSE06": [3.3, 3.3, 3.24], "with_the_walls_and_no_defect": {"r²SCAN+rVV10": 2.45, "HSE06": 3.34}}, "structure_in_r²SCAN+rVV10": {"about": "The atoms within 3.9 Å of the defect at the lowest of the wall's places, in Å from it.", "atoms": ["Nb 0.000 0.000 0.000", "O 1.865 -0.038 0.007", "O -0.228 1.928 0.040", "O -0.099 -0.077 -1.948", "O -0.274 -0.041 1.988", "O -0.221 -1.998 0.050", "O -2.256 -0.038 0.006", "Pb 1.894 -1.912 -2.088", "Pb -1.894 -2.003 2.026", "Pb -1.903 2.000 2.029", "Pb 1.934 2.113 -2.013", "Pb 2.303 1.965 1.978", "Pb -2.348 -1.869 -2.027", "Pb 2.306 -1.976 1.976", "Pb -2.330 2.066 -1.997", "Ti 0.034 -3.898 -0.003"]}, "run_times": ["r²SCAN+rVV10 relaxation of the unit cell in our DFT code, with starts or steps proposed by the learned potential PET-MAD, and its Berry phases, 2 runs (5 atoms): 31 to 37 s each on 8 vCPUs (AMD EPYC).", "r²SCAN+rVV10 relaxations and elastic bands of a clean wall in our DFT code, with starts or steps proposed by the learned potential PET-MAD (45 atoms): 1,074 s on 8 vCPUs (AMD EPYC).", "r²SCAN+rVV10 single points in our DFT code, with a search for lower electronic states (45 atoms): 263 s on 8 vCPUs (AMD EPYC).", "r²SCAN+rVV10 relaxations and elastic bands of the clean wall in the defect's cell, in our DFT code, with starts or steps proposed by the learned potential PET-MAD (180 atoms): 1,959 s on 16 vCPUs (AMD EPYC).", "r²SCAN+rVV10 relaxations of the defect with the wall at one place, in our DFT code, with starts or steps proposed by the learned potential PET-MAD, 6 runs (180 atoms): 308 to 429 s each on 8 vCPUs (AMD EPYC).", "r²SCAN+rVV10 relaxations in our DFT code, where the defect's forms at the wall's places differed, from each other's: 5 s on 8 vCPUs (AMD EPYC).", "r²SCAN+rVV10 elastic bands of one step of the wall, in our DFT code, with starts or steps proposed by the learned potential PET-MAD, 3 runs (180 atoms): 1,145 to 1,393 s each on 8 vCPUs (AMD EPYC).", "r²SCAN+rVV10 single points in our DFT code, with a search for lower electronic states, 2 runs (180 atoms): 2,057 to 3,946 s each on 16 vCPUs (AMD EPYC, Intel Xeon 6975P-C).", "r²SCAN single points in our DFT code, with a search for lower electronic states, 2 runs (180 atoms): 1,977 to 3,156 s each on 16 vCPUs (AMD EPYC, Intel Xeon 6975P-C).", "PBEsol single points in our DFT code, with a search for lower electronic states, 2 runs (180 atoms): 1,201 to 1,204 s each on 16 vCPUs (Intel Xeon, Intel Xeon 6975P-C).", "LDA single points in our DFT code, with a search for lower electronic states, 2 runs (180 atoms): 327 to 1,054 s each on 16 vCPUs (AMD EPYC, Intel Xeon 6975P-C).", "HSE06 single points in our DFT code, with a search for lower electronic states, 2 runs (180 atoms): 246 to 418 s each on one H100."]}